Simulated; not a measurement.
{"formula": "KRhP4O12", "space_group": "C2/m", "property": "spin–orbit splittings at the band edges", "method": {"name": "r²SCAN with spin–orbit coupling", "program": "dft", "known_error": "In our tests on 11 semiconductors with no atom heavier than tellurium, r²SCAN's split-off energies were typically 5% under the measured ones (in Carrier and Wei, arXiv:cond-mat/0403409), while its gaps are usually too narrow, and its spin splittings have had only one test against measurement (Sakano et al., arXiv:1205.3005)."}, "notes": ["The bands, and so the gap, were made self-consistent with spin–orbit coupling, with no atom moved.", "The crystal has an inversion, which with time reversal keeps every level twofold, so no band's spins are split.", "Coordinates of k are in the reciprocal axes of the conventional cell.", "The remaining notes are on the crystal's structure and ground state.", "In our tests on compounds of Rh, Ir, Pd, Pt or Au with oxygen or a halogen, the gap in r²SCAN was typically 30 to 50% narrower than HSE06's, which may itself be too wide."], "structure": {"cell": {"a": 17.049, "b": 12.336, "c": 5.122, "beta": 101.88}, "sites": [["K", "4i", 0.0912, 0, 0.7425], ["Rh", "4e", 0.25, 0.25, 0], ["P", "8j", 0.0774, 0.2219, 0.1622], ["P", "8j", 0.1906, 0.3806, 0.4697], ["O", "4g", 0, 0.2847, 0], ["O", "4i", 0.3391, 0, 0.6182], ["O", "8j", 0.0544, 0.1242, 0.292], ["O", "8j", 0.1106, 0.3155, 0.3756], ["O", "8j", 0.1343, 0.2089, 0.9737], ["O", "8j", 0.2146, 0.3812, 0.7681], ["O", "8j", 0.2452, 0.1533, 0.6759]], "relaxed_in": "r²SCAN", "starting_structure": "a guess, made by putting other elements into another crystal's structure, and relaxing or resizing it with learned potentials"}, "values": {"r²SCAN_gap_without_the_coupling_eV": 2.4, "r²SCAN_gap_with_the_coupling_eV": 2.38, "valence_top_at": "zone-boundary point k = (0, 0, 0.5)", "conduction_bottom_at": "zone-boundary point k = (0, 0, 0.5)", "valence_spin_splitting_meV": 0, "valence_spin_splitting_coefficient_α_eV_Å": 0, "conduction_spin_splitting_meV": 0, "conduction_spin_splitting_coefficient_α_eV_Å": 0}, "ground_state": {"method": "r²SCAN", "program": "dft", "energy_above_hull_meV_per_atom": 0, "magnetic_order": "none"}, "notes_on_the_results": {"notes": ["Without the coupling, neither edge is a threefold level that lies clear of the other bands, so no split-off energy is given."]}, "run_times": {"this_property": ["r²SCAN+SOC single point with band energies (36 atoms, 24 k-points, with a search for the band edges over many further k-points): 46 s on 16 vCPUs (Intel Xeon)."]}}